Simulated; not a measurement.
{"formula": "C3H9Li2NO7S", "space_group": "P-1", "property": "effective masses", "method": {"name": "r²SCAN+rVV10 without spin–orbit coupling or phonons, as the bare bands' conductivity masses, averaged over each edge's carriers at 300 K", "program": "The DFT code and BoltzTraP2 26.3.1"}, "notes": ["A carrier's mass is the harmonic mean over directions.", "The distance to the next band is the least at one k-point, among the states within 0.1 eV of the edge.", "A density-of-states mass gives the effective density of states at 300 K, and can lie under the conductivity mass where a band isn't parabolic.", "Values are capped at 50 mₑ. A heavier mass is only rough, and the interpolation's noise can make it far too light.", "Coordinates of k are in the reciprocal axes of the conventional cell.", "The remaining notes are on the crystal's structure and ground state.", "The gap in r²SCAN+rVV10 is typically 20 to 30% too narrow, by our tests."], "caution": "Some of these results are doubtful; see the notes after them.", "structure": {"cell": {"a": 5.042, "b": 9.227, "c": 9.647, "alpha": 63.76, "beta": 82.8, "gamma": 86.25}, "sites": [["Li", "2i", 0.2289, 0.249, 0.1909], ["Li", "2i", 0.2389, 0.882, 0.9109], ["C", "2i", 0.258, 0.702, 0.4609], ["C", "2i", 0.2958, 0.8131, 0.6553], ["C", "2i", 0.4389, 0.733, 0.5585], ["O", "2i", 0.0518, 0.8487, 0.6428], ["O", "2i", 0.1362, 0.1697, 0.045], ["O", "2i", 0.221, 0.476, 0.1053], ["O", "2i", 0.1968, 0.3879, 0.7824], ["O", "2i", 0.2783, 0.1119, 0.8244], ["O", "2i", 0.4204, 0.7594, 0.0898], ["O", "2i", 0.4299, 0.8398, 0.7437], ["N", "2i", 0.1771, 0.8583, 0.3352], ["H", "2i", 0.0342, 0.8449, 0.2738], ["H", "2i", 0.0536, 0.5217, 0.1333], ["H", "2i", 0.0779, 0.6398, 0.5313], ["H", "2i", 0.0975, 0.9377, 0.3786], ["H", "2i", 0.3592, 0.631, 0.4046], ["H", "2i", 0.3422, 0.9098, 0.258], ["H", "2i", 0.352, 0.5524, 0.0976], ["H", "2i", 0.3919, 0.1916, 0.5142], ["H", "2i", 0.5227, 0.6187, 0.6388], ["S", "2i", 0.2963, 0.2302, 0.8896]], "relaxed_in": "r²SCAN+rVV10", "starting_structure": "a measured one from the Crystallography Open Database"}, "values": {"electron_mass_mₑ": 13, "electron_masses_by_direction_mₑ": {"at 2° from a": 5.3, "at 7° from [011]": 39, "at 5° from [01−1]": "over 50"}, "electron_density_of_states_mass_mₑ": 8.9, "effective_density_of_conduction_states_at_300_K_per_cm3": 6.6e+20, "conduction_bottom_at": "zone-boundary point k = (0, 0, 0.5)", "distance_to_the_next_conduction_band_eV": 0.1, "hole_mass_mₑ": 48, "hole_masses_by_direction_mₑ": {"at 7° from a": 22, "at 3° from b": "over 50", "at 3° from the normal to the ab plane": "over 50"}, "hole_density_of_states_mass_mₑ": 18, "effective_density_of_valence_states_at_300_K_per_cm3": 1.9e+21, "valence_top_at": "zone-boundary point k = (0.5, 0.5, 0.5)", "distance_to_the_next_valence_band_eV": 0.03}, "ground_state": {"method": "r²SCAN+rVV10", "program": "dft", "energy_above_hull_meV_per_atom": 60, "magnetic_order": "none"}, "notes_on_the_results": {"notes": ["Electrons, whose edge lies at the zone-boundary point k = (0, 0, 0.5): 5.28 mₑ at 2° from a, 39.1 at 7° from [011] and 70 at 5° from [01−1], with a harmonic mean of 13.1. Their density-of-states mass, with all bands and valleys, is 8.87 mₑ. At the edge's own wavevector, the next band lies 0.27 eV higher. Among the states within 0.1 eV of the edge, that vertical distance falls to about 0.10 eV.", "Holes, whose edge lies at the zone-boundary point k = (0.5, 0.5, 0.5): 22.0 mₑ at 7° from a, 95 at 3° from b and 160 at 3° from the normal to the ab plane, with a harmonic mean of 48.2. Their density-of-states mass, with all bands and valleys, is 17.8 mₑ. At the edge's own wavevector, the next band lies 0.06 eV lower. Among the states within 0.1 eV of the edge, that vertical distance falls to about 0.03 eV.", "The remaining notes are on the crystal's structure and ground state.", "The crystal's relaxation moved far from the starting structure.", "Its volume ends 5% smaller than in the measured structure from which it began. The calculation leaves out thermal and zero-point expansion."], "on_the_method": {"known_error": "We have no test on bands as narrow as its electrons' and holes', whose masses depend strongly on the functional, and whose real carriers often hop as small polarons."}}, "run_times": {"this_property": ["r²SCAN+rVV10 single point with band energies, 5 runs (46 atoms, 36 k-points): from 10 s (bands at 1 k-point) to 37 s (bands at 320 k-points) on 16 vCPUs (AMD EPYC), summing to 2.0 min.", "BoltzTraP2, band interpolation and Boltzmann transport (46 atoms, 12 bands, 155 irreducible k-points): 6 s on 4 vCPUs (AMD EPYC).", "Together these used 32 vCPU-minutes."]}}